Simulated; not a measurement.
{"formula": "Pd15ZnBi4", "space_group": "P4/mmm", "property": "orbital make-up of the electronic states", "method": {"name": "r²SCAN, with Löwdin's projections of the states", "program": "our DFT code", "known_error": "In our tests on 61 crystals, our DFT code and VASP agreed within 0.05 eV on a centre and 1 point on a share nine times in ten, but another choice of orbitals often changes a share by 10 to 60% of itself, and typically moves a centre by 0.1 eV, or by 0.3 for an early metal's d and 0.7 for a metal's p."}, "notes": ["Our DFT code projects the states on free atoms' orbitals, made orthogonal by Löwdin's method, and our own script averages over energy, so counts and shares are approximate.", "A shell's centre is the mean energy of the middle 80% of its filled states, over all its element's atoms, and its marks are the means around their 10% and 90% points. Its count includes its share of the bonds, so a formally empty shell has one too.", "In our tests against measurement (in arXiv:1505.05245 and arXiv:2007.11150), r²SCAN put the d states of Zn and Cd 1.6 to 3.2 eV too high.", "Energies are from the Fermi level, and states are counted down to −12 eV, or −17 for Zn 3d, Bi 6s and Bi 6p. A shell may have gaps between its marks, so its centre is a mean and needn't be a level. Weight in a distant band can pull a mark far out, and the centre too.", "Densities of states are of both spins, and are converged to about 5%, except beside narrow peaks and in dips. Those at the Fermi level are averaged over about 0.1 eV, so beside a steep edge they take in its tail.", "The rest of the states lies in shells that aren't named, such as most elements' outer s, or in no orbital, as between the atoms. Most metals' empty p shells aren't projected on, so their neighbours' counts and shares take in part of that weight.", "These states are calculated without spin–orbit coupling, which would split Bi 6p."], "values": {"filled_shells": {"Pd 4d": {"electrons_per_atom": 9.4, "centre_eV": -2.88, "lower_mark_eV": -4.7, "upper_mark_eV": -1.2}, "Zn 3d": {"electrons_per_atom": 10.0, "centre_eV": -7.09, "lower_mark_eV": -7.2, "upper_mark_eV": -6.6}, "Bi 6s": {"electrons_per_atom": 1.7, "centre_eV": -11.52, "lower_mark_eV": -12.8, "upper_mark_eV": -2.7}, "Bi 6p": {"electrons_per_atom": 2.9, "centre_eV": -4.78, "lower_mark_eV": -6.3, "upper_mark_eV": -1.5}}, "states_at_the_fermi_level_per_eV_per_atom": 0.44, "mean_states_per_eV_per_atom_in_ranges_from_the_fermi_level": {"−1.5 to 0 eV": 0.77, "−0.3 to 0 eV": 0.31, "0 to 0.3 eV": 0.65, "0 to 1.5 eV": 0.44}, "shares_at_the_fermi_level_percent": {"Pd 4d": 56, "Bi 6p": 28, "Bi 6s": 2, "the rest": 14}, "states_at_the_fermi_level_per_eV_per_atom_of_its_element": {"Pd 4d": 0.33, "Zn 3d": 0.004, "Bi 6s": 0.041, "Bi 6p": 0.61}}, "structure": {"cell": {"a": 4.081, "c": 20.042}, "sites": [["Pd", "1a", 0, 0, 0], ["Pd", "2e", 0, 0.5, 0.5], ["Pd", "2g", 0, 0, 0.1968], ["Pd", "2g", 0, 0, 0.3986], ["Pd", "4i", 0, 0.5, 0.0904], ["Pd", "4i", 0, 0.5, 0.2958], ["Zn", "1c", 0.5, 0.5, 0], ["Bi", "2h", 0.5, 0.5, 0.187], ["Bi", "2h", 0.5, 0.5, 0.3962]], "relaxed_in": "r²SCAN", "starting_structure": "a calculated one from the Alexandria database"}, "ground_state": {"method": "r²SCAN", "program": "our DFT code", "energy_above_hull_meV_per_atom": 10, "magnetic_order": "none"}, "notes_on_the_results": {"notes": ["Within 1.5 eV of the Fermi level the density of states, per eV and atom and averaged over about 0.1 eV, is highest (1.54) at the lower end of that range. Within 1.5 eV of the Fermi level it is lowest (0.27) at −0.15 eV."]}, "run_times": {"this_property": ["Our DFT code, r²SCAN single point with density of states (20 atoms, 243 k-points, 1,024-point k-mesh for the density of states): 1.9 min on 16 vCPUs (Intel Xeon)."]}}